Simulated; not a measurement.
{"formula": "CdZn3S4", "space_group": "P-43m", "property": "electric field gradients and quadrupole couplings", "method": {"name": "r²SCAN", "program": "dft", "known_error": "In our tests on 74 crystals, 83 quadrupole couplings of various elements lay typically 10% from the measured ones, and within 25% four times in five, though small ones can be far off."}, "notes": ["The gradients are for atoms at rest. Vzz is the tensor's principal value of largest size. A coupling is the size of eQVzz/h, for the isotope's tabulated quadrupole moment Q (Stone, IAEA, INDC(NDS)-0833, 2021).", "The remaining notes are on the crystal's structure and ground state.", "The gap in r²SCAN is typically 20 to 30% too narrow, by our tests."], "structure": {"cell": {"a": 5.511}, "sites": [["Cd", "1a", 0, 0, 0], ["Zn", "3c", 0, 0.5, 0.5], ["S", "4e", 0.2625, 0.2625, 0.2625]], "relaxed_in": "r²SCAN", "starting_structure": "a calculated one from the Materials Project"}, "values": {"sites": {"Cd": {"Vzz_1e21_V_per_m2": 0.0}, "Zn": {"Vzz_1e21_V_per_m2": -1.59, "asymmetry": 0.0, "Vzz_axis": "along ⟨100⟩", "isotope": "67Zn", "quadrupole_coupling_size_MHz": 4.7, "highest_NQR_line_MHz": 1.41}, "S": {"Vzz_1e21_V_per_m2": -1.75, "asymmetry": 0.0, "isotope": "33S", "quadrupole_coupling_size_MHz": 2.93, "highest_NQR_line_MHz": 1.47}}}, "ground_state": {"method": "r²SCAN", "program": "dft", "energy_above_hull_meV_per_atom": 18, "magnetic_order": "none"}, "run_times": {"this_property": ["r²SCAN single point with electric field gradients (8 atoms, 256 k-points): 4 s on 4 vCPUs (AMD EPYC)."]}}